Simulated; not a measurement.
{"formula": "NH3BH3", "space_group": "Pmn2_1", "property": "electric field gradients and quadrupole couplings", "method": {"name": "r²SCAN+rVV10", "program": "dft", "known_error": "In our tests on 74 crystals, 83 quadrupole couplings of various elements lay typically 10% from the measured ones, and within 25% four times in five, though small ones can be far off."}, "notes": ["The gradients are for atoms at rest. Vzz is the tensor's principal value of largest size. A coupling is the size of eQVzz/h, for the isotope's tabulated quadrupole moment Q (Stone, IAEA, INDC(NDS)-0833, 2021). A site's number counts its element's sites in the structure's order.", "Our tests had no ²H, and no ¹⁴N in a molecule. Where water or a CH₃, NH₃ or NH₄ group turns, a measured coupling is an average, and can be far smaller.", "The remaining notes are on the crystal's structure and ground state.", "In a crystal of molecules, the gap in r²SCAN+rVV10 was typically 35 to 45% narrower than by G₀W₀ in our tests."], "structure": {"cell": {"a": 5.518, "b": 4.501, "c": 4.902}, "sites": [["N", "2a", 0, 0.2482, 0], ["H", "2a", 0, 0.4724, 0.0273], ["H", "2a", 0, 0.8873, 0.6728], ["H", "4b", 0.1494, 0.1674, 0.0984], ["H", "4b", 0.1812, 0.2605, 0.5809], ["B", "2a", 0, 0.1587, 0.687]], "relaxed_in": "r²SCAN+rVV10", "starting_structure": "a measured one from the Crystallography Open Database"}, "values": {"sites": {"N": {"Vzz_1e21_V_per_m2": -2.77, "asymmetry": 0.24, "isotope": "14N", "quadrupole_coupling_size_MHz": 1.37, "highest_NQR_line_MHz": 1.11}, "H1": {"Vzz_1e21_V_per_m2": 3.43, "asymmetry": 0.02, "isotope": "2H", "quadrupole_coupling_size_MHz": 0.237, "highest_NQR_line_MHz": 0.179}, "H2": {"Vzz_1e21_V_per_m2": 1.74, "asymmetry": 0.0, "isotope": "2H", "quadrupole_coupling_size_MHz": 0.12, "highest_NQR_line_MHz": 0.09}, "H3": {"Vzz_1e21_V_per_m2": 3.21, "asymmetry": 0.04, "isotope": "2H", "quadrupole_coupling_size_MHz": 0.222, "highest_NQR_line_MHz": 0.169}, "H4": {"Vzz_1e21_V_per_m2": 1.86, "asymmetry": 0.06, "isotope": "2H", "quadrupole_coupling_size_MHz": 0.129, "highest_NQR_line_MHz": 0.099}, "B": {"Vzz_1e21_V_per_m2": 1.43, "asymmetry": 0.07, "Vzz_axis": "towards a neighbouring N", "isotope": "11B", "quadrupole_coupling_size_MHz": 1.4, "highest_NQR_line_MHz": 0.702}}}, "ground_state": {"method": "r²SCAN+rVV10", "program": "dft", "energy_above_hull_meV_per_atom": 48, "magnetic_order": "none"}, "notes_on_the_results": {"notes": ["Among the atoms of B, Vzz lies along 2 different directions.", "By Löwdin's projections, B's p orbital along the axis of Vzz holds 0.62 electrons, and the two across it 0.97 each on average. These counts move charge from anions to cations, so they compare only between sites with like neighbours, and to about 0.03 electron. In our tests such counts followed large changes of a gradient, but not always those of about 10%.", "The remaining notes are on the crystal's structure and ground state.", "Its volume ends 7% smaller and its cell's b ends 8% shorter than in the measured structure from which it began. The calculation leaves out thermal and zero-point expansion."]}, "run_times": {"this_property": ["r²SCAN+rVV10 single point with electric field gradients (16 atoms, 300 k-points): 13 s on 4 vCPUs (AMD EPYC).", "r²SCAN+rVV10 single point (16 atoms, 300 k-points): 17 s on 4 vCPUs (AMD EPYC).", "Together these used 2.0 vCPU-minutes."]}}